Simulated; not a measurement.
{"title": "SiH₂Cl₂(g) + H* → SiH₂Cl* + HCl(g), at a surface Ge atom on H-covered Ge(111)", "sort": "exchange with a surface group", "process": "epitaxy on Ge from the vapour, or its doping, pretreatment or contamination", "equation": "SiH₂Cl₂(g) + H* → SiH₂Cl* + HCl(g)", "surface": "H-covered Ge(111): unreconstructed. Each dangling bond bears H. The site is a surface Ge atom. In the equation, * marks a group on the surface.", "molecules": ["dichlorosilane"], "series": [{"series": "exchange with a surface group, as the crystal changes (reaction: SiH₂Cl₂(g) + H* → SiH₂Cl* + HCl(g); face: (111); cover of the other sites: H)", "what_changes": "the crystal", "here": "Ge, at a surface Ge atom"}, {"series": "exchange with a surface group, as the face changes (reaction: SiH₂Cl₂(g) + H* → SiH₂Cl* + HCl(g); crystal: Ge; cover of the other sites: H; at a surface Ge atom)", "what_changes": "the face", "here": "(111)"}, {"series": "exchange with a surface group, as the reaction changes (crystal: Ge; face: (111); cover of the other sites: H; at a surface Ge atom)", "what_changes": "the reaction", "here": "SiH₂Cl₂(g) + H* → SiH₂Cl* + HCl(g)"}], "method": {"slab": "The slab has 8 atomic layers, and was built at the bulk's r²SCAN+rVV10 lattice constants. Its lowest two layers are held, as is the underside's ending of H. The top's reconstruction and cover were chosen, and weren't tested against others. For this record DFT relaxed all but the 27 held atoms of the slab's 90 (Ge₇₂H₁₈), in a periodic cell of 12.00 by 12.00 Å at 120° (1.25 nm²) that is 30 Å high.", "dft": "Plane-wave PAW DFT in our DFT code, with a cutoff of 510 eV (around which the plane waves fade out), a 2×2 mesh of k-points shifted from Γ by 0.5 and 0.5 of a step, Gaussian smearing of 0.02 eV and a dipole correction. Each gas is one molecule in a box, at the same cutoff. Structures were converged on r²SCAN+rVV10's own forces, to 0.03 eV/Å unless a doubt says otherwise, by our optimiser, in which a learned potential only chooses the next point. Each energy is then a single point with a search for lower electronic states, magnetic ones included. The values in HSE06-D3(BJ), rev-vdW-DF2, RPBE and ωB97M-V are such single points on r²SCAN+rVV10's structures, and not those methods' own minima or saddles. RPBE has no dispersion term, so can put a state that dispersion binds, as it does a large adsorbed molecule, far too high.", "search": "Paths were searched with the potential PET-MAD (PET-MAD-S 1.6, learned from r²SCAN without spin), with D3(BJ) added. From 2 choices of reacting atoms it relaxed 112 poses with the bonds half made, tried to climb from 16 of them to saddles, and drove the bonds from 10 other starts, and found 20 paths, repeats included. The choices were of these sorts: the two bonds swap partners; the molecule's Si atom gives one of its own H atoms to the leaving group, and takes the surface's. 3 of the lowest paths were then tried in DFT. The record gives one that runs downhill from the gas if there is one, and otherwise the lowest, preferring those without side reactions. Each saddle has a negative curvature in DFT, and was followed down on both sides. A lower path, or another reaction altogether, may exist. Any barrier between the gas and the path's start wasn't searched for in DFT.", "clusters": "A value “on a cluster” is the slab's in ωB97M-V, plus the named method's less ωB97M-V's on H12Cl2Ge4Si, which is cut from each structure around the reacting atoms, with H on its 9 cut bonds. A gas is its own cluster. Those runs are our DFT code's, all-electron and scalar-relativistic, with the functionals in x2c-TZVPPall with added diffuse functions, and with no counterpoise correction. CCSD(T) is on restricted Hartree–Fock orbitals, with a frozen core and frozen natural orbitals, in x2c-TZVPPall, and MP2 adds the step to x2c-QZVPPall with diffuse functions, without extrapolating. Whatever the cluster leaves out, such as most of a molecule's binding by dispersion, stays the hybrid's. As a test of the cut, the change from r²SCAN+rVV10 to ωB97M-V in the barrier differs by 0.03 eV between cluster and slab, or 2% of that value.", "zero_point_terms": "They are harmonic, from the vibrations of 10 atoms at and around the reacting bonds, with all the others held. Each is for r²SCAN+rVV10's own states, and needn't suit a method whose value is between others.", "warnings": "The optimiser's points go through the program's interface for dynamics, which can warn of a trajectory's energy whenever the search jumps to an unrelated structure. A real change of electronic state at a given structure shows against its single point, and is then listed as a doubt."}, "known_errors": ["This sort of step hasn't been checked against measurements. Where 17 of our saddles' energies from the gas were set against experiments, mostly for small molecules on silicon and metals, r²SCAN+rVV10 was off by 0.38 eV on average (70% of their mean size), and too low in 16. On the same structures the error was 0.30 eV (55%) in rev-vdW-DF2, 0.28 eV (51%) in RPBE.", "In 94 random steps of this kind, a second search with two to four times the tries found a path more than 0.1 eV lower, or one with no barrier, in 6, where barriers averaged 1.0 eV. Six slower ones hadn't ended, and neither search can find a mechanism that wasn't among its routes.", "On our structures, mostly of non-metals, VASP's single points repeated 133 of r²SCAN+rVV10's barriers to 0.008 eV on average (1% of their mean size), and 159 reaction energies to 0.012 eV (1%). A finer k-mesh moved such values by under 0.01 eV on average (under 1%), and by 0.17 eV at most.", "Energies are electronic ones, extrapolated to no smearing, with no zero-point, thermal or entropy terms and no spin–orbit coupling. They hold for this slab and coverage, and the slab's size wasn't varied for this case."], "reacting_bonds": {"site_and_mechanism": "the two bonds swap partners", "bonds_to_form": ["Si91–Ge5", "Cl92–H89"], "bonds_to_break": ["Si91–Cl92", "Ge5–H89"]}, "outcome": "One saddle was found on the path.", "values": [{"quantity": "barrier", "definition": "The energy of the saddle less that of the path's start.", "eV": {"r²SCAN+rVV10": 1.91, "CCSD(T) on a cluster": 2.22, "HSE06-D3(BJ)": 1.89, "rev-vdW-DF2": 1.79, "RPBE": 2.15, "ωB97M-V": 2.2}, "agreement": "The slab's 4 methods with dispersion span 0.41 eV, or 21% of r²SCAN+rVV10's value.", "zero_point_term_to_add_eV": {"r²SCAN+rVV10": -0.07}}, {"quantity": "saddle's energy from the gas", "definition": "The energy of the saddle less that of the reactants apart. It's negative where the saddle lies below the gas's level.", "eV": {"r²SCAN+rVV10": 1.7, "CCSD(T) on a cluster": 1.94, "HSE06-D3(BJ)": 1.55, "rev-vdW-DF2": 1.59, "RPBE": 2.34, "ωB97M-V": 1.92}, "agreement": "The slab's 4 methods with dispersion agree on the sign, and span 0.37 eV, or 22% of r²SCAN+rVV10's value. RPBE, without dispersion, has the same sign as r²SCAN+rVV10.", "zero_point_term_to_add_eV": {"r²SCAN+rVV10": -0.06}}, {"quantity": "reverse barrier", "definition": "The energy of the saddle less that of the path's end.", "eV": {"r²SCAN+rVV10": 1.38, "CCSD(T) on a cluster": 1.71, "HSE06-D3(BJ)": 1.5, "rev-vdW-DF2": 1.34, "RPBE": 1.58, "ωB97M-V": 1.63}, "agreement": "The slab's 4 methods with dispersion span 0.29 eV, or 21% of r²SCAN+rVV10's value.", "zero_point_term_to_add_eV": {"r²SCAN+rVV10": -0.04}}, {"quantity": "largest rise", "definition": "Each method's own largest rise from one state to a later one, between the reactants and the products, among the states that it calculated. In r²SCAN+rVV10 it's from the path's start to the saddle.", "eV": {"r²SCAN+rVV10": 1.91, "CCSD(T) on a cluster": 2.22, "HSE06-D3(BJ)": 1.89, "rev-vdW-DF2": 1.79, "RPBE": 2.34, "ωB97M-V": 2.2}, "agreement": "The slab's 4 methods with dispersion span 0.41 eV, or 21% of r²SCAN+rVV10's value.", "zero_point_term_to_add_eV": {"r²SCAN+rVV10": -0.07}}, {"quantity": "adsorption energy", "definition": "The energy of the path's start less that of the reactants apart. It's negative where the gas binds, before it reacts. Only places near the reacting sites were searched.", "eV": {"r²SCAN+rVV10": -0.21, "CCSD(T) on a cluster": -0.27, "HSE06-D3(BJ)": -0.34, "rev-vdW-DF2": -0.2, "RPBE": 0.2, "ωB97M-V": -0.28}, "agreement": "The slab's 4 methods with dispersion agree on the sign, and span 0.14 eV, or 67% of r²SCAN+rVV10's value. RPBE, without dispersion, has the opposite sign to r²SCAN+rVV10.", "zero_point_term_to_add_eV": {"r²SCAN+rVV10": 0.01}}, {"quantity": "reaction energy", "definition": "The energy of the products apart less that of the reactants apart. It's negative where the step releases energy. The surface after was relaxed from this path's end, and may not be in its lowest form.", "eV": {"r²SCAN+rVV10": 0.53, "CCSD(T) on a cluster": 0.44, "HSE06-D3(BJ)": 0.3, "rev-vdW-DF2": 0.45, "RPBE": 0.74, "ωB97M-V": 0.5}, "agreement": "The slab's 4 methods with dispersion agree on the sign, and span 0.23 eV, or 43% of r²SCAN+rVV10's value. RPBE, without dispersion, has the same sign as r²SCAN+rVV10.", "zero_point_term_to_add_eV": {"r²SCAN+rVV10": -0.05}}, {"quantity": "reaction energy before anything leaves", "definition": "The energy of the path's end less that of the reactants apart.", "eV": {"r²SCAN+rVV10": 0.32, "CCSD(T) on a cluster": 0.23, "HSE06-D3(BJ)": 0.04, "rev-vdW-DF2": 0.25, "RPBE": 0.77, "ωB97M-V": 0.28}, "agreement": "The slab's 4 methods with dispersion agree on the sign, and span 0.28 eV, or 88% of r²SCAN+rVV10's value. RPBE, without dispersion, has the same sign as r²SCAN+rVV10.", "zero_point_term_to_add_eV": {"r²SCAN+rVV10": -0.02}}, {"quantity": "desorption energy of what leaves", "definition": "The energy of the products apart less that of the path's end. It includes the surface's relaxation afterwards, and no barrier to it was searched for.", "eV": {"r²SCAN+rVV10": 0.21, "CCSD(T) on a cluster": 0.21, "HSE06-D3(BJ)": 0.25, "rev-vdW-DF2": 0.2, "RPBE": -0.03, "ωB97M-V": 0.21}, "agreement": "The slab's 4 methods with dispersion agree on the sign, and span 0.05 eV, or 24% of r²SCAN+rVV10's value.", "zero_point_term_to_add_eV": {"r²SCAN+rVV10": -0.04}}], "rate_constants": {"about": "log₁₀ of rates in s⁻¹ over one saddle at one site, by harmonic transition-state theory. Each takes its method's energies, and r²SCAN+rVV10's quantum vibrations of the atoms that the zero-point terms cover, with those under 50 cm⁻¹ raised to that. The spread is that of the methods with dispersion. It isn't the whole error, since tunnelling, other paths, anharmonic motion and the other atoms' entropy are left out. None is given where a barrier is too low for the theory, or from a molecule that the method binds by under 3kT. They haven't been checked against measurements, and aren't rates of growth or etching.", "tables": [{"of": "From the gas over the saddle. It's for a free site and an ideal gas at 1 Torr, and holds while adsorbed molecules mostly desorb again. None is given where they would mostly fill the site.", "rates": [{"celsius": 300, "log10_per_second": {"r²SCAN+rVV10": -13.1, "CCSD(T) on a cluster": -15.3, "HSE06-D3(BJ)": -11.8, "rev-vdW-DF2": -12.2, "RPBE": -18.8, "ωB97M-V": -15.0}, "spread_in_decades": 3.5}, {"celsius": 400, "log10_per_second": {"r²SCAN+rVV10": -10.8, "CCSD(T) on a cluster": -12.6, "HSE06-D3(BJ)": -9.7, "rev-vdW-DF2": -10.0, "RPBE": -15.6, "ωB97M-V": -12.5}, "spread_in_decades": 2.9}, {"celsius": 500, "log10_per_second": {"r²SCAN+rVV10": -9.1, "CCSD(T) on a cluster": -10.7, "HSE06-D3(BJ)": -8.1, "rev-vdW-DF2": -8.4, "RPBE": -13.3, "ωB97M-V": -10.5}, "spread_in_decades": 2.6}]}, {"of": "From the path's start over the saddle. The molecule can desorb instead, so this doesn't rank gases by how readily they react.", "rates": [{"celsius": 300, "log10_per_second": {"r²SCAN+rVV10": -3.9, "CCSD(T) on a cluster": -6.5, "HSE06-D3(BJ)": -3.7, "rev-vdW-DF2": -2.8, "RPBE": null, "ωB97M-V": -6.3}, "spread_in_decades": 3.7}, {"celsius": 400, "log10_per_second": {"r²SCAN+rVV10": -1.4, "CCSD(T) on a cluster": -3.7, "HSE06-D3(BJ)": -1.2, "rev-vdW-DF2": -0.5, "RPBE": null, "ωB97M-V": -3.5}, "spread_in_decades": 3.2}, {"celsius": 500, "log10_per_second": {"r²SCAN+rVV10": null, "CCSD(T) on a cluster": -1.6, "HSE06-D3(BJ)": 0.5, "rev-vdW-DF2": null, "RPBE": null, "ωB97M-V": -1.5}}]}, {"of": "Backwards from the path's end over the saddle. The molecule can desorb instead, so this doesn't rank gases by how readily they react.", "rates": [{"celsius": 300, "log10_per_second": {"r²SCAN+rVV10": -0.2, "CCSD(T) on a cluster": -3.1, "HSE06-D3(BJ)": -1.3, "rev-vdW-DF2": 0.2, "RPBE": null, "ωB97M-V": -2.4}, "spread_in_decades": 3.3}, {"celsius": 400, "log10_per_second": {"r²SCAN+rVV10": null, "CCSD(T) on a cluster": null, "HSE06-D3(BJ)": 0.6, "rev-vdW-DF2": null, "RPBE": null, "ωB97M-V": -0.4}}, {"celsius": 500, "log10_per_second": {"r²SCAN+rVV10": null, "CCSD(T) on a cluster": null, "HSE06-D3(BJ)": 2.0, "rev-vdW-DF2": null, "RPBE": null, "ωB97M-V": null}}]}]}, "states": {"about": "All of these are r²SCAN+rVV10's, unless a key names another method. An atom's number is its place in the cell, and a bonded neighbour is any atom within about 1.3 times the sum of the covalent radii, which at a saddle can be a mere contact. Energies count from the surface before the step, with any arriving gas far away. An imaginary wavenumber is from DFT's curvature along a direction that the optimiser's model gave, so its size is a lower limit. Stiff vibrations are the harmonic ones above 1300 cm⁻¹, of the atoms around the reacting bonds alone. Bader's charges are left out where their basins were doubtful, and on a slab with covalent bonds between like atoms, where their signs can mislead. Löwdin's are on another scale, and are too positive by the electrons that their orbitals miss, as their mean shows. A slab's gap and edges are those of the whole thin slab at its k-points, surface states and underside included, so they aren't the material's own. Those points omit Γ, so they can overstate even the slab's gap, and serve only to compare states. Where a molecule has no bound empty level, its LUMO is a state of its box. The dipole is the whole cell's, and is positive where its positive end is on top.", "in_order": [{"state": "the surface before the step", "is": "a minimum", "lengths_Å": {"Ge5–H89": 1.54}, "stiff_vibrations_per_cm": [2036], "bonded_neighbours_Å": {"Ge5": "H89 1.54, Ge14 2.44, Ge18 2.44, Ge17 2.44", "H89": "Ge5 1.54"}, "loewdin_charges_e": {"Ge5": 0.1, "H89": -0.02, "mean of all atoms": 0.03}, "gap_eV": {"r²SCAN+rVV10": 1.32, "HSE06-D3(BJ)": 1.65}, "band_edges_from_the_vacuum_eV": {"r²SCAN+rVV10": {"highest_filled": -4.62, "lowest_empty": -3.3}, "HSE06-D3(BJ)": {"highest_filled": -4.78, "lowest_empty": -3.13}}, "dipole_e_Å": 0.01}, {"state": "the arriving gas", "is": "a molecule of SiH₂Cl₂", "lengths_Å": {"Si91–Cl92": 2.04}, "stiff_vibrations_per_cm": [2268, 2280], "bonded_neighbours_Å": {"Si91": "H94 1.47, H95 1.47, Cl92 2.04, Cl93 2.04", "Cl92": "Si91 2.04"}, "loewdin_charges_e": {"Si91": 0.97, "Cl92": -0.24, "mean of all atoms": 0.07}, "homo_lumo_gap_eV": {"r²SCAN+rVV10": 7.38, "HSE06-D3(BJ)": 8.03}}, {"state": "the path's start", "is": "a minimum", "energy_eV": -0.21, "lengths_Å": {"Si91–Ge5": 4.26, "Cl92–H89": 3.25, "Si91–Cl92": 2.04, "Ge5–H89": 1.54}, "stiff_vibrations_per_cm": [2027, 2266, 2289], "bonded_neighbours_Å": {"Ge5": "H89 1.54, Ge18 2.44, Ge17 2.44, Ge14 2.44", "H89": "Ge5 1.54", "Si91": "H94 1.47, H95 1.47, Cl93 2.04, Cl92 2.04", "Cl92": "Si91 2.04"}, "loewdin_charges_e": {"Ge5": 0.1, "H89": -0.04, "Si91": 0.94, "Cl92": -0.24, "mean of all atoms": 0.03}, "gap_eV": {"r²SCAN+rVV10": 1.31, "HSE06-D3(BJ)": 1.65}, "dipole_e_Å": -0.1}, {"state": "the saddle", "is": "a saddle", "energy_eV": 1.7, "lengths_Å": {"Si91–Ge5": 2.7, "Cl92–H89": 1.84, "Si91–Cl92": 2.72, "Ge5–H89": 1.82}, "angles_deg": {"Cl92–Si91–Ge5": 82, "H89–Ge5–Si91": 37, "Si91–Cl92–H89": 37, "Ge5–H89–Cl92": 156}, "imaginary_wavenumber_per_cm": 537, "stiff_vibrations_per_cm": [1448, 2155, 2282], "bonded_neighbours_Å": {"Ge5": "H89 1.82, Ge14 2.44, Ge18 2.45, Ge17 2.45, Si91 2.70", "H89": "Si91 1.66, Ge5 1.82", "Si91": "H95 1.47, H94 1.49, H89 1.66, Cl93 2.04, Cl92 2.72, Ge5 2.70", "Cl92": "Si91 2.72"}, "loewdin_charges_e": {"Ge5": 0.11, "H89": 0.07, "Si91": 0.84, "Cl92": -0.49, "mean of all atoms": 0.03}, "gap_eV": {"r²SCAN+rVV10": 1.31, "HSE06-D3(BJ)": 1.65}, "dipole_e_Å": -0.46}, {"state": "the path's end", "is": "a minimum", "energy_eV": 0.32, "lengths_Å": {"Si91–Ge5": 2.37, "Cl92–H89": 1.29, "Si91–Cl92": 4.49, "Ge5–H89": 4.76}, "stiff_vibrations_per_cm": [2209, 2226, 2805], "bonded_neighbours_Å": {"Ge5": "Si91 2.37, Ge14 2.44, Ge18 2.45, Ge17 2.45", "H89": "Cl92 1.29", "Si91": "H94 1.48, H95 1.48, Cl93 2.08, Ge5 2.37", "Cl92": "H89 1.29"}, "loewdin_charges_e": {"Ge5": -0.04, "H89": 0.25, "Si91": 0.63, "Cl92": -0.2, "mean of all atoms": 0.03}, "gap_eV": {"r²SCAN+rVV10": 1.32, "HSE06-D3(BJ)": 1.65}, "dipole_e_Å": -0.15}, {"state": "the surface after the step", "is": "a minimum", "lengths_Å": {"Si91–Ge5": 2.37}, "stiff_vibrations_per_cm": [2206, 2219], "bonded_neighbours_Å": {"Ge5": "Si91 2.37, Ge14 2.44, Ge18 2.44, Ge17 2.45", "Si91": "H94 1.48, H95 1.48, Cl93 2.07, Ge5 2.37"}, "loewdin_charges_e": {"Ge5": -0.04, "Si91": 0.65, "mean of all atoms": 0.03}, "gap_eV": {"r²SCAN+rVV10": 1.32, "HSE06-D3(BJ)": 1.65}, "band_edges_from_the_vacuum_eV": {"r²SCAN+rVV10": {"highest_filled": -4.76, "lowest_empty": -3.44}, "HSE06-D3(BJ)": {"highest_filled": -4.93, "lowest_empty": -3.28}}, "dipole_e_Å": -0.08}, {"state": "the leaving gas", "is": "a molecule of HCl", "lengths_Å": {"Cl92–H89": 1.28}, "stiff_vibrations_per_cm": [2973], "bonded_neighbours_Å": {"H89": "Cl92 1.28", "Cl92": "H89 1.28"}, "loewdin_charges_e": {"H89": 0.28, "Cl92": -0.19, "mean of all atoms": 0.05}, "homo_lumo_gap_eV": {"r²SCAN+rVV10": 7.77, "HSE06-D3(BJ)": 8.29}}]}, "structures": {"about": "Positions in Å of the reacting groups and the atoms that hold them, with the vacuum along +z. The slab is periodic in its plane, so two bonded atoms may be printed a cell apart. The minima and saddles are r²SCAN+rVV10's.", "the path's start": "Ge5 2.02 5.78 18.10; Ge14 2.01 3.46 17.35; Ge17 0.01 6.92 17.32; Ge18 4.01 6.93 17.30; H89 2.04 5.84 19.64; Si91 1.70 3.84 21.88; Cl92 -0.15 4.68 21.75; Cl93 1.64 2.21 23.11; H94 2.11 3.38 20.54; H95 2.63 4.83 22.45", "the saddle": "Ge5 2.02 5.76 17.99; Ge14 2.01 3.41 17.34; Ge17 -0.03 6.95 17.36; Ge18 4.05 6.94 17.33; H89 1.50 6.07 19.70; Si91 2.74 5.38 20.56; Cl92 0.43 6.75 21.03; Cl93 1.95 3.80 21.58; H94 3.86 4.73 19.82; H95 3.30 6.49 21.34", "the path's end": "Ge5 2.02 5.77 18.10; Ge14 2.01 3.45 17.33; Ge17 0.00 6.93 17.33; Ge18 4.02 6.93 17.30; H89 -0.93 6.81 21.69; Si91 2.14 5.89 20.46; Cl92 -1.66 7.87 21.83; Cl93 0.50 4.92 21.32; H94 3.35 5.22 21.00; H95 2.09 7.29 20.94"}, "run_times": ["relaxations with the learned potential PET-MAD and D3(BJ) (90 atoms): 14 s on 8 vCPUs (Intel Xeon).", "search for the step's paths with the learned potential PET-MAD and D3(BJ) (95 atoms): 2,290 s on 16 vCPUs (Intel Xeon).", "r²SCAN+rVV10 relaxation in our DFT code, with the learned potential PET-MAD choosing the steps, 4 runs (90 to 95 atoms): 57 to 166 s each on 16 vCPUs (AMD EPYC, AMD EPYC 9755, Intel Xeon).", "r²SCAN+rVV10 single point in our DFT code, with a search for lower electronic states, 7 runs (90 to 95 atoms): 137 to 598 s each on 16 vCPUs (AMD EPYC, AMD EPYC 9755, Intel Xeon).", "r²SCAN+rVV10 relaxation of a molecule in our DFT code, with the learned potential PET-MAD choosing the steps, 2 runs (2 to 5 atoms): 17 to 32 s each on 8 vCPUs (AMD EPYC, AMD EPYC 9755).", "r²SCAN+rVV10 single point of a molecule in our DFT code, with a search for lower electronic states, 2 runs (2 to 5 atoms): 21 s each on 8 vCPUs (AMD EPYC, AMD EPYC 9755).", "r²SCAN+rVV10 search for saddles and their ends in our DFT code, with the learned potential PET-MAD choosing the steps (95 atoms): 1,325 s on 16 vCPUs (AMD EPYC).", "rev-vdW-DF2 single point of a molecule in our DFT code, with a search for lower electronic states, 2 runs (2 to 5 atoms): 11 to 19 s each on 8 vCPUs (AMD EPYC, AMD EPYC 9755).", "RPBE single point of a molecule in our DFT code, with a search for lower electronic states, 2 runs (2 to 5 atoms): 7 to 11 s each on 8 vCPUs (AMD EPYC, AMD EPYC 9755).", "HSE06-D3(BJ) single point of a molecule in our DFT code, with a search for lower electronic states, 2 runs (2 to 5 atoms): 16 to 23 s each on 8 vCPUs (AMD EPYC, AMD EPYC 9755).", "ωB97M-V single point of a molecule in our DFT code, with a search for lower electronic states, 2 runs (2 to 5 atoms): 42 to 62 s each on 8 vCPUs (AMD EPYC, AMD EPYC 9755).", "rev-vdW-DF2 single point in our DFT code, with a search for lower electronic states (90 atoms): 99 s on 16 vCPUs (AMD EPYC).", "RPBE single point in our DFT code, with a search for lower electronic states (90 atoms): 69 s on 16 vCPUs (AMD EPYC).", "HSE06-D3(BJ) single point in our DFT code, with a search for lower electronic states (90 atoms): 29 s on one H200.", "ωB97M-V single point in our DFT code, with a search for lower electronic states (90 atoms): 3,566 s on 16 vCPUs (AMD EPYC).", "rev-vdW-DF2 single points on 4 structures in our DFT code, with a search for lower electronic states (95 atoms): 555 s on 16 vCPUs (AMD EPYC).", "RPBE single points on 4 structures in our DFT code, with a search for lower electronic states (95 atoms): 498 s on 16 vCPUs (AMD EPYC).", "HSE06-D3(BJ) single points on 4 structures in our DFT code, with a search for lower electronic states (95 atoms): 10,226 s on 16 vCPUs (Intel Xeon Platinum 8124M).", "a run of our DFT code that needed more memory (93 atoms): 2,605 s on 16 vCPUs (AMD EPYC 9755).", "ωB97M-V single points on 4 structures in our DFT code, with a search for lower electronic states (95 atoms): 11,684 s on 32 vCPUs (Intel Xeon).", "r²SCAN+rVV10 force constants by finite differences in our DFT code, 5 runs (90 to 95 atoms): 369 to 2,717 s each on 16 vCPUs (AMD EPYC, AMD EPYC 9755).", "r²SCAN+rVV10 force constants by finite differences in our DFT code, 2 runs (2 to 5 atoms): 48 to 58 s each on 8 vCPUs (AMD EPYC, AMD EPYC 9755).", "single points of a molecule or a capped cluster in HSE06-D3(BJ), ωB97M-V, r²SCAN+rVV10, in a triple-zeta basis, in our DFT code, 7 runs (2 to 19 atoms): 2 to 20 s each on 8 vCPUs (AMD EPYC).", "CCSD(T) of a molecule or a capped cluster in a triple-zeta basis, with MP2 in a quadruple-zeta one, in our DFT code, 2 runs (14 to 17 atoms): 30 to 68 s each on 16 vCPUs (AMD EPYC).", "CCSD(T) of a molecule or a capped cluster in a triple-zeta basis, with MP2 in a quadruple-zeta one, in our DFT code, 2 runs (2 to 5 atoms): 2 to 5 s each on 8 vCPUs (AMD EPYC).", "CCSD(T) of a molecule or a capped cluster in a triple-zeta basis, with MP2 in a quadruple-zeta one, in our DFT code, 3 runs (19 atoms): 90 to 116 s each on 32 vCPUs (AMD EPYC 9755)."]}